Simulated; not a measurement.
{"formula": "Zr8CO3", "space_group": "C2/m", "property": "optical response and colour of a metal", "method": {"name": "r²SCAN", "program": "dft", "known_error": "In our tests on 21 metals, its reflectance near 633 nm missed the measured one by 4 percentage points in the median, but by 19 to 28 in copper, TiN and AuAl₂, and in an earlier test by 38 in VN."}, "notes": ["The spectrum is that of independent particles, without local fields or spin–orbit coupling. The free electrons' damping isn't calculated, but taken as 0.1 eV. The transitions between bands are smeared by 0.1 eV, and their lifetimes, which would smooth peaks and dips, are left out.", "A reflectance is a flat surface's at normal incidence, and the colour is that of its mirror reflection in daylight. They and ε are means over polarisations. The film is free-standing and has that mean ε, and the sunlight is AM1.5G. The sphere is far smaller than the wavelength, and a value for a range is a mean over photon energy.", "The lowest plasmon is taken as the first energy at which ε₁ rises through zero with an ε₂ under 2, or under 5 if that zero is sharp. The strongest peak of energy loss can lie far higher. Over 8 eV ε₁ often grazes zero, so the plasmon can be many eV wide, and another zero could have counted. Its energy hasn't been tested against measurement."], "structure": {"cell": {"a": 10.484, "b": 6.582, "c": 7.734, "beta": 132.49}, "sites": [["Zr", "4i", 0.0388, 0, 0.3293], ["Zr", "4i", 0.4631, 0, 0.6664], ["Zr", "8j", 0.2071, 0.2469, 0.1643], ["C", "2a", 0, 0, 0], ["O", "2b", 0, 0.5, 0], ["O", "4f", 0.25, 0.25, 0.5]], "relaxed_in": "r²SCAN", "starting_structure": "a calculated one from the Alexandria database"}, "values": {"unscreened_plasma_energy_of_free_electrons_eV": 2.74, "least_unscreened_plasma_energy_over_polarisations_eV": 2.29, "polarisation_of_plasmon_and_onset": "in the direction in which the crystal conducts best", "lowest_plasmon_eV": 16.56, "interband_onset_eV": null, "reflectance_percent": {"450 nm": 44, "550 nm": 48, "633 nm": 51, "650 nm": 51}, "permittivity_at_633_nm": {"ε1": 2.7, "ε2": 17}, "interband_ε2": {"0.5 eV": 39, "0.75 eV": 28, "1 eV": 27, "1.25 eV": 25, "1.5 eV": 22, "2 eV": 17, "3 eV": 12, "5 eV": 8.7}, "colour_CIELAB": {"L*": 75, "a*": 0, "b*": 5, "C*": 5}, "sunlight_absorbed_by_an_opaque_piece_percent": 49, "daylight_through_a_10_nm_film_percent": 29, "width_of_hyperbolic_range_eV": 0.0, "absorption_of_a_small_sphere_in_water_um2_per_um3": {"400 to 700 nm": 17, "700 to 1350 nm": 5.1}, "mean_interband_ε2_from_800_to_2500_nm": 26}, "ground_state": {"method": "r²SCAN", "program": "dft", "energy_above_hull_meV_per_atom": 68, "magnetic_order": "none"}, "notes_on_the_results": {"notes": ["The free electrons' plasma energy is 2.74 eV (3.5 at 3° from a, 2.3 nearly perpendicular to the ab plane and 2.3 along b). The plasmon is given for light polarised in the direction in which the crystal conducts best. That polarisation's ε₁ first rises through zero at 2.96 eV, but with an ε₂ of 7.9 that is too damped to count as a plasmon. The lowest zero that is sharp, or has little loss, is the plasmon at 16.56 eV.", "For light polarised in the direction in which the crystal conducts best, the ε₂ of the transitions between bands is already over 1 at 0.3 eV, the lowest energy that is looked at, so no onset is given. A clear window, in which it stays under 1 just above the plasmon, is looked for only where the plasmon lies under 5 eV.", "At 633 nm, by axis, ε is −5.6 + 15i along a, 6.5 + 18i perpendicular to the ab plane and 7.2 + 18i along b. Depending on the polarisation, the reflectance runs from 47 to 58%, a contrast of 11 points.", "The absorption of a small sphere of it in water has no strong, clear peak between 0.5 and 5 eV, but rises to 53 μm² per μm³ by 5 eV. The sphere's plasmon needs ε₁ near −3.5 and a small ε₂.", "From 0.63 eV to 2.96 eV, ε₁ is negative for one polarisation and positive for another, and that is the widest of several such stretches. But to count as hyperbolic it has to be larger in size than ε₂ in both, and no such range is 0.05 eV wide. Within that stretch it comes nearest at 1.76 eV, where ε is −9.0 + 18i along a and 8.7 + 17i along b."]}, "run_times": {"this_property": ["r²SCAN single point with independent-particle optics (12 atoms, 7×7×7 k-mesh, 99 empty bands): 39 min on 16 vCPUs (AMD EPYC)."]}}